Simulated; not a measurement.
{"formula": "LaCrO4(OH)", "space_group": "P2_1/c", "property": "Bader charges", "method": {"name": "r²SCAN, with Bader's analysis of the density", "program": "our DFT code", "known_error": "In our tests on over 100 crystals, our DFT code's and VASP's mean charges of an element differed by 0.01 e in the median, and by about 0.3 e at most, in perchlorates, where our DFT code's match a calculation with all the electrons."}, "notes": ["Sites are numbered by element in the order of the structure's list, and are given only where an element's atoms differ by 0.05 e or more.", "A Bader charge is not an oxidation state: in a salt it's usually smaller, and in an alloy it also counts how the atoms share the space.", "Our own script averages the atoms' charges, and gives any maximum of the density on a bond between two like atoms of a non-metal or metalloid to those atoms.", "The remaining notes are on the crystal's structure and ground state.", "In a chromate or an alkali metal's vanadate, the gap in r²SCAN can be too wide, as four were by 15 to 23% in our tests."], "values": {"mean_charges_e": {"La": 2.3, "Cr": 2.2, "O": -1.02, "H": 0.58}, "charges_of_unlike_sites_e": {"O1": -1.05, "O2": -1.28, "O3": -0.92, "O4": -0.87, "O5": -0.97}, "mean_basin_volumes_Å3": {"La": 17.8, "Cr": 7.1, "O": 15.4, "H": 3.0}}, "structure": {"cell": {"a": 4.729, "b": 13.181, "c": 7.228, "beta": 111.58}, "sites": [["La", "4e", 0.1664, 0.058, 0.2999], ["Cr", "4e", 0.4092, 0.1478, 0.8823], ["O", "4e", 0.1834, 0.0692, 0.9482], ["O", "4e", 0.2302, 0.5812, 0.0515], ["O", "4e", 0.2505, 0.2417, 0.3198], ["O", "4e", 0.2752, 0.6615, 0.4319], ["O", "4e", 0.472, 0.0962, 0.6943], ["H", "4e", 0.2176, 0.6486, -0.0043]], "relaxed_in": "r²SCAN", "starting_structure": "a measured one from the Crystallography Open Database"}, "ground_state": {"method": "r²SCAN", "program": "our DFT code", "energy_above_hull_meV_per_atom": 0, "magnetic_order": "none"}, "run_times": {"this_property": ["Our DFT code, r²SCAN single point with Bader charges (32 atoms, 96 k-points): 33 s on 16 vCPUs (AMD EPYC)."]}}